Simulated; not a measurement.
{"material": "Hf0.5Zr0.5O2 with Sn on 6.25% of the cation sites and uncompensated vacancies on 1.56% of the O sites, stress-free", "series": ["Hf0.5Zr0.5O2 with 2 Sn on cation sites and n uncompensated anion vacancies, in a cell of 32 formula units, stress-free: the number n changes", "Hf0.5Zr0.5O2 with 2 X on cation sites and 1 uncompensated anion vacancy, in a cell of 32 formula units, stress-free: the element X changes", "Fluorite oxides with 2 Sn on cation sites and 1 uncompensated anion vacancy, in a cell of 32 formula units, stress-free: the host changes"], "method": "Plane-wave PAW DFT in our DFT code, with static nuclei, in a neutral periodic cell of 32 formula units, Hf15Zr15Sn2O63. Structures were searched with the learned potential PET-MAD, which also proposed the steps, and relaxed on r²SCAN+rVV10's forces at the k-point (¼, ¼, ¼). Values in r²SCAN, PBEsol and LDA are each relaxed again in that functional, on its own lattice, and HSE06's are single points on the r²SCAN+rVV10 structures. Energies, gaps and charges are taken on four k-points that include Γ, after a search for lower electronic states, which also tries spin in the main method, and in the others if the gap is narrow. A gap is between the last filled and the first empty level there, a defect's included. The smooth cutoff is centred at 570 eV, or 510 eV in HSE06. The cell's edges are free and its angles held. The polar phase's long axis is a, its polar and spacer layers alternate along b, and its polar axis is c. Space groups are those of the pure oxides. The starting state was tested for a plateau by relaxing its atoms further, towards 0.001 eV/Å, and then its cell if they moved, and any fall of over 0.5 meV per formula unit was kept. The reversed states and any minimum on a route weren't tested so. The cations are in one fixed quasi-random arrangement. Coordinations are Hoppe's effective ones, with their weighted bond lengths. The dopants' and vacancies' sites aren't searched again in the reversed state, so it can differ in energy. Uniform reversal is a climbing elastic band on which the rows of anions along c are held in step, as is the ions' net shift along a and b. The atoms are otherwise free. A barrier is its top over the starting state. That top wasn't tested for a second unstable direction, so a lower way may lie beside it. The polarisation is half the charge that a reversal moves along c, by Berry phases. Those phases, and the images' and the reversed state's energies, are at (¼, ¼, ¼). The steepest slope is the field along c at which the band's own path would run downhill throughout. Nothing is relaxed in a field, so it only estimates the intrinsic coercive field. Real films switch by nuclei and moving walls, at lower fields. The free path holds no atoms, and its barrier depends on the cell's size. It was searched with PET-MAD, on which its way between the saddles rests. The other methods have only the saddle that is highest in the main one.", "known_errors": ["The checks against measurements give mean differences, for r²SCAN+rVV10 unless another method is named. Our marks were set beforehand. A value's is in brackets, and changes between compositions or stresses have to be within 50% of their size, with 80% going the right way.", "The polarisation by the tetragonal route, against spontaneous ones inferred from Y-doped HfO2 films: 12% off on 3 values (mark 20%). This met our marks.", "That polarisation, against √3 times the remanent one of (111) HfO2 films with Ce, Y or Zr: 2.1 times as large on 5 values (mark 20%); the changes are 46% off; 2 of 2 go the right way. This missed our marks. A remanent value counts only the part of a film that is polar and switches.", "The steepest slope of a uniform reversal's energy against its polarisation, on the route where it's least, against the coercive fields along c of (111) HfO2 films with Ce, Y or Zr: 7.7 times as large on 5 values (mark 50%). This missed our marks. Films switch by nuclei and moving walls.", "Barriers have no measured values. Other dopants weren't checked, nor the effects of vacancies or strain.", "VASP's r²SCAN+rVV10 differs by 4% on 22 barriers (of 74 meV per formula unit on average).", "In undoped crystals, on 24 barriers (of 106 meV per formula unit on average), the differences from the RPA are 5% for r²SCAN+rVV10, 7% for r²SCAN, 5% for PBEsol, 9% for LDA and 12% for HSE06.", "The free path is searched twice, the second time harder, and the lower sound one is kept. ", "Our DFT code warns that the Berry phases' mesh is coarse, but 2×2×4 k-points changed 15 polarisations by 0.3% at most.", "Another quasi-random arrangement of the dopants changed 48 uniform barriers by 11% on average, and 37 meV per formula unit at most."], "starting_state": {"r²SCAN+rVV10": {"a_b_c_A": [5.264, 5.029, 5.073], "volume_per_cation_site_A3": 33.57, "by_element": {"Sn": {"coordination": 6.0, "bond_A": 2.202, "bader_charge_e": 2.03}, "Hf": {"coordination": 6.7, "bond_A": 2.128, "bader_charge_e": 2.73}, "Zr": {"coordination": 6.7, "bond_A": 2.143, "bader_charge_e": 2.69}, "O": {"coordination": 3.4, "bond_A": 2.136, "bader_charge_e": -1.35}}, "mean_anion_shifts_from_fluorite_A": {"tetragonal_along_a": 0.356, "polar_along_c": 0.277, "antipolar_along_c": 0.283}}, "gap_eV": {"r²SCAN+rVV10": 2.96, "HSE06": 3.65}}, "uniform_reversal": {"by the tetragonal structure": {"motion": "The threefold oxygens go back through their fluorite sites, and the same layers end polar.", "barrier_meV_per_formula_unit": {"r²SCAN+rVV10": 55.7, "r²SCAN": 55.5, "PBEsol": 54.7, "LDA": 51.1, "HSE06": 50.9}, "polarisation_uC_per_cm2": {"r²SCAN+rVV10": 48.4, "r²SCAN": 45.8, "PBEsol": 49.0, "LDA": 51.5}, "steepest_slope_as_a_field_there_and_back_MV_per_cm": {"r²SCAN+rVV10": [11.1, 8.3], "r²SCAN": [11.5, 8.9], "PBEsol": [12.5, 8.7], "LDA": [11.7, 7.6]}, "reversed_state's_energy_meV_per_formula_unit": {"r²SCAN+rVV10": 30.4, "r²SCAN": 29.0, "PBEsol": 28.5, "LDA": 29.7}, "r²SCAN+rVV10": {"tetragonal_minimum": "yes", "anions'_mean_travel_against_the_cations_A": 0.518, "effective_charge_of_an_anion_over_that_travel_e": -1.99, "images": {"charge_switched_uC_per_cm2": [0.0, 6.5, 12.9, 20.4, 30.7, 37.2, 47.0, 59.1, 67.7, 73.6, 83.3, 90.4, 96.8], "energy_meV_per_formula_unit": [0.0, 5.8, 19.6, 35.2, 42.8, 41.5, 39.0, 44.9, 53.3, 55.8, 47.9, 35.9, 30.4], "largest_force_left_eV_per_A": 0.08}}, "top": {"r²SCAN+rVV10": {"a_b_c_A": [5.241, 5.07, 5.073], "volume_per_cation_site_A3": 33.7, "by_element": {"Sn": {"coordination": 4.9, "bond_A": 2.134, "bader_charge_e": 2.02}, "Hf": {"coordination": 6.3, "bond_A": 2.12, "bader_charge_e": 2.73}, "Zr": {"coordination": 6.3, "bond_A": 2.133, "bader_charge_e": 2.69}, "O": {"coordination": 3.2, "bond_A": 2.127, "bader_charge_e": -1.35}}, "mean_anion_shifts_from_fluorite_A": {"tetragonal_along_a": 0.317, "polar_along_c": -0.11, "antipolar_along_c": -0.093}}, "gap_eV": {"r²SCAN+rVV10": 3.19, "HSE06": 3.94}}}, "with the layers changing roles": {"motion": "The spacer layers turn polar as the polar ones turn into spacers. Halfway is the Pbcn structure, or the tetragonal one where the antipolar shift vanishes.", "barrier_meV_per_formula_unit": {"r²SCAN+rVV10": 84.1, "r²SCAN": 58.2, "PBEsol": 85.1, "HSE06": 44.5}, "HSE06_along_the_band": {"about": "The r²SCAN+rVV10 top is image 8, where the start is 0. HSE06 was run on each inner image whose r²SCAN+rVV10 energy over the start is positive and exceeds 80% of HSE06's at that top, and its highest counts as its top. Its own path wasn't relaxed.", "energy_by_image_meV_per_formula_unit": {"2": 23.0, "3": 35.6, "4": 29.1, "5": 19.5, "6": 11.2, "7": 22.4, "8": 39.3, "9": 44.5, "10": 36.1}}, "another_way": "In r²SCAN+rVV10 this band keeps an antipolar shift halfway, as the Pbcn structure does. A second band to the same state, begun by the tetragonal structure, has a barrier of 60.5 meV per formula unit. So this route's other values aren't for the lowest way to that state.", "polarisation_uC_per_cm2": {"r²SCAN+rVV10": 50.2, "r²SCAN": 47.4, "PBEsol": 50.7, "LDA": 53.5}, "steepest_slope_as_a_field_there_and_back_MV_per_cm": {"r²SCAN+rVV10": [14.0, 12.3], "r²SCAN": [10.7, 9.3], "PBEsol": [13.9, 12.3]}, "reversed_state's_energy_meV_per_formula_unit": {"r²SCAN+rVV10": 18.9, "r²SCAN": 17.7, "PBEsol": 18.6, "LDA": 20.2}, "no_field": "In LDA the band takes another way, or is too irregular for one.", "antipolar_shift_near_halfway_A": {"r²SCAN+rVV10": 0.38, "r²SCAN": 0.39, "PBEsol": 0.38, "LDA": 0.02}, "r²SCAN+rVV10": {"anions'_mean_travel_against_the_cations_A": 0.546, "effective_charge_of_an_anion_over_that_travel_e": -1.96, "images": {"charge_switched_uC_per_cm2": [0.0, 9.8, 20.7, 31.3, 42.1, 46.0, 49.6, 54.0, 61.1, 69.2, 79.0, 90.2, 100.5], "energy_meV_per_formula_unit": [0.0, 12.1, 42.2, 68.6, 79.1, 77.9, 76.3, 79.5, 84.3, 78.6, 57.7, 30.2, 18.9], "largest_force_left_eV_per_A": 0.05}}, "top": {"r²SCAN+rVV10": {"a_b_c_A": [5.535, 5.01, 5.144], "volume_per_cation_site_A3": 35.66, "by_element": {"Sn": {"coordination": 5.4, "bond_A": 2.145, "bader_charge_e": 2.05}, "Hf": {"coordination": 5.7, "bond_A": 2.08, "bader_charge_e": 2.73}, "Zr": {"coordination": 5.7, "bond_A": 2.096, "bader_charge_e": 2.69}, "O": {"coordination": 2.9, "bond_A": 2.09, "bader_charge_e": -1.36}}, "mean_anion_shifts_from_fluorite_A": {"tetragonal_along_a": 0.488, "polar_along_c": -0.062, "antipolar_along_c": 0.313}}, "gap_eV": {"r²SCAN+rVV10": 3.18, "HSE06": 3.86}}}, "across the cation planes": {"motion": "The threefold oxygens go on through a plane of cations, by the Pbcm structure. That moves charge the opposite way to the other two routes.", "barrier_meV_per_formula_unit": {"r²SCAN+rVV10": 139.7, "r²SCAN": 152.9, "PBEsol": 142.6, "LDA": 138.3, "HSE06": 171.0}, "polarisation_uC_per_cm2": {"r²SCAN+rVV10": 67.6, "r²SCAN": 69.3, "PBEsol": 67.2, "LDA": 66.8}, "steepest_slope_as_a_field_there_and_back_MV_per_cm": {"r²SCAN+rVV10": [14.2, 14.1], "r²SCAN": [14.9, 15.6], "PBEsol": [14.6, 15.1], "LDA": [14.6, 15.2]}, "reversed_state's_energy_meV_per_formula_unit": {"r²SCAN+rVV10": 2.0, "r²SCAN": 1.9, "PBEsol": 1.5, "LDA": 1.5}, "r²SCAN+rVV10": {"anions'_mean_travel_against_the_cations_A": 0.693, "effective_charge_of_an_anion_over_that_travel_e": -2.07, "images": {"charge_switched_uC_per_cm2": [0.0, 8.1, 19.3, 33.2, 49.6, 67.8, 85.8, 102.0, 115.8, 127.0, 135.1], "energy_meV_per_formula_unit": [0.0, 8.6, 35.9, 77.1, 119.8, 139.6, 120.0, 77.9, 37.7, 10.5, 2.0], "largest_force_left_eV_per_A": 0.08}}, "top": {"r²SCAN+rVV10": {"a_b_c_A": [5.281, 4.977, 4.981], "volume_per_cation_site_A3": 32.73, "by_element": {"Sn": {"coordination": 5.4, "bond_A": 2.17, "bader_charge_e": 2.02}, "Hf": {"coordination": 6.1, "bond_A": 2.111, "bader_charge_e": 2.71}, "Zr": {"coordination": 6.1, "bond_A": 2.126, "bader_charge_e": 2.67}, "O": {"coordination": 3.1, "bond_A": 2.107, "bader_charge_e": -1.35}}, "mean_anion_shifts_from_fluorite_A": {"tetragonal_along_a": 0.364, "polar_along_c": 0.614, "antipolar_along_c": 0.614}}, "gap_eV": {"r²SCAN+rVV10": 3.1, "HSE06": 3.8}}}}, "easiest_uniform_route": {"r²SCAN+rVV10": "by the tetragonal structure", "PBEsol": "by the tetragonal structure", "HSE06": "with the layers changing roles", "note": "r²SCAN+rVV10 counts the second band with the layers changing roles. The other methods have only the first bands."}, "lowest_free_path_found": {"search": "PET-MAD relaxed 14 paths, towards 3 reversed states. The one that was kept, by its r²SCAN+rVV10 top, began as the route by the tetragonal structure, taken as a moving front. It has 2 high summits in PET-MAD, of which r²SCAN+rVV10 refined 1. No path began from the second, lower band with the layers changing roles, which might have led to a lower one.", "barrier_meV_per_formula_unit": {"r²SCAN+rVV10": 46.3, "r²SCAN": 44.7, "PBEsol": 43.8, "LDA": 42.3, "HSE06": 41.6}, "r²SCAN+rVV10": {"barrier_eV_per_cell": 1.48, "barrier_over_the_lowest_uniform_one": 0.83, "rows_of_oxygen_at_the_top": {"under a fifth of the way": 0, "on their way": 8, "over four fifths of the way": 0}}, "top": {"r²SCAN+rVV10": {"a_b_c_A": [5.233, 5.072, 5.075], "volume_per_cation_site_A3": 33.67, "by_element": {"Sn": {"coordination": 4.9, "bond_A": 2.13, "bader_charge_e": 2.01}, "Hf": {"coordination": 6.3, "bond_A": 2.122, "bader_charge_e": 2.73}, "Zr": {"coordination": 6.3, "bond_A": 2.135, "bader_charge_e": 2.69}, "O": {"coordination": 3.2, "bond_A": 2.129, "bader_charge_e": -1.35}}, "mean_anion_shifts_from_fluorite_A": {"tetragonal_along_a": 0.31, "polar_along_c": -0.073, "antipolar_along_c": -0.068}}, "gap_eV": {"r²SCAN+rVV10": 3.37, "HSE06": 4.15}}}, "changes": {"from": "Hf0.5Zr0.5O2 with Sn on 6.25% of the cation sites, stress-free", "the barrier to uniform reversal by the tetragonal structure, in meV per formula unit": {"r²SCAN+rVV10": -2.9, "r²SCAN": -2.2, "PBEsol": 0.2, "LDA": -2.6, "HSE06": -2.8, "methods_agree_on_the_sign": "too close to tell"}, "the barrier to uniform reversal with the layers changing roles, in meV per formula unit": {"r²SCAN+rVV10": 9.9, "r²SCAN": 10.7, "PBEsol": 10.0, "HSE06": 11.6, "methods_agree_on_the_sign": "yes among these, but there is no value in LDA"}, "the barrier to uniform reversal across the cation planes, in meV per formula unit": {"r²SCAN+rVV10": -8.2, "r²SCAN": -9.1, "PBEsol": -9.0, "LDA": -8.8, "HSE06": -9.8, "methods_agree_on_the_sign": "yes"}, "the barrier on the lowest free path found, in meV per formula unit": {"methods_agree_on_the_sign": "yes", "note": "The two paths lead to different reversed states, by different routes, which the methods can rank differently."}, "the polarisation that reverses by the tetragonal structure, in μC/cm²": {"r²SCAN+rVV10": -3.8, "r²SCAN": -3.9, "PBEsol": -3.8, "LDA": -3.8, "methods_agree_on_the_sign": "yes"}, "the polarisation that reverses across the cation planes, in μC/cm²": {"r²SCAN+rVV10": -1.4, "r²SCAN": -1.5, "PBEsol": -1.4, "LDA": -1.2, "methods_agree_on_the_sign": "yes"}}, "r²SCAN+rVV10_structure_at_the_top_by_the_tetragonal_structure": {"cell_A": [[10.483, 0.0, 0.0], [0.0, 10.14, 0.0], [0.0, 0.0, 10.145]], "fractional_positions": {"Sn": "0.9762 0.9756 0.9979; 0.2555 0.5054 0.2793", "Hf": "0.9944 0.0082 0.5276; 0.0099 0.2445 0.7810; 0.9939 0.4982 0.5184; 0.0032 0.7530 0.2730; 0.2395 0.2509 0.5274; 0.2409 0.7514 0.5240; 0.5064 0.2485 0.2800; 0.5058 0.2539 0.7776; 0.4930 0.5069 0.0297; 0.4912 0.5046 0.5270; 0.5094 0.7445 0.2818; 0.7473 0.0144 0.7684; 0.7388 0.2442 0.0248; 0.7447 0.2497 0.5223; 0.7376 0.7410 0.0319", "Zr": "0.0033 0.2388 0.2643; 0.9935 0.5029 0.0259; 0.0143 0.7429 0.7692; 0.2572 0.0058 0.2748; 0.2606 0.0072 0.7788; 0.2444 0.2480 0.0298; 0.2574 0.5050 0.7802; 0.2449 0.7486 0.0286; 0.4960 0.0054 0.0288; 0.4898 0.0069 0.5267; 0.5106 0.7492 0.7744; 0.7565 0.9984 0.2746; 0.7590 0.4997 0.2776; 0.7605 0.5066 0.7743; 0.7517 0.7516 0.5295", "O": "0.1550 0.1322 0.1630; 0.1009 0.1239 0.4049; 0.1449 0.1196 0.6528; 0.1045 0.1142 0.9064; 0.0843 0.3600 0.1228; 0.1572 0.3718 0.3825; 0.0837 0.3595 0.6278; 0.1638 0.3570 0.8751; 0.1468 0.6179 0.1557; 0.0984 0.6278 0.4047; 0.1493 0.6229 0.6531; 0.1070 0.6161 0.9020; 0.0900 0.8637 0.1262; 0.1611 0.8645 0.3749; 0.0900 0.8626 0.6226; 0.1708 0.8535 0.8679; 0.4007 0.1406 0.1478; 0.3519 0.1366 0.3999; 0.3950 0.1414 0.6485; 0.3557 0.1382 0.8987; 0.3349 0.4003 0.1322; 0.4104 0.3890 0.3838; 0.3354 0.3942 0.6307; 0.4128 0.3926 0.8843; 0.3996 0.6465 0.1417; 0.3515 0.6358 0.3927; 0.3999 0.6423 0.6410; 0.3571 0.6379 0.8941; 0.3361 0.9009 0.1207; 0.4131 0.8891 0.3783; 0.3383 0.8946 0.6258; 0.4225 0.8961 0.8746; 0.6477 0.1144 0.1477; 0.6024 0.1167 0.3978; 0.6430 0.1289 0.6471; 0.6018 0.1230 0.8968; 0.5840 0.3588 0.1288; 0.6595 0.3598 0.3793; 0.5874 0.3709 0.6339; 0.6640 0.3674 0.8819; 0.6429 0.6118 0.1525; 0.6033 0.6153 0.4028; 0.6503 0.6290 0.6529; 0.6054 0.6232 0.9033; 0.5877 0.8598 0.1336; 0.6612 0.8596 0.3846; 0.5973 0.8781 0.6395; 0.6797 0.8720 0.8897; 0.8992 0.1156 0.1373; 0.8514 0.1333 0.3936; 0.8943 0.1374 0.6434; 0.8466 0.1501 0.8826; 0.8374 0.3799 0.1273; 0.9112 0.3863 0.3741; 0.8320 0.3971 0.6185; 0.9179 0.4024 0.8673; 0.8955 0.6238 0.1519; 0.8514 0.6321 0.3997; 0.9029 0.6307 0.6463; 0.8576 0.6522 0.8958; 0.8387 0.8648 0.1476; 0.9097 0.8870 0.3905; 0.8491 0.8856 0.6513"}}, "notes_on_the_results": {"doubts": ["In LDA the band with the layers changing roles settled on another way than in r²SCAN+rVV10, so its top (58.0 meV per formula unit) isn't counted as this route's barrier."]}, "run_times": ["tighter r²SCAN+rVV10 relaxations of the phases in our DFT code, 5 runs (95 atoms): 64 to 234 s each on 8 vCPUs (AMD EPYC, Intel Xeon).", "one route's r²SCAN+rVV10 relaxations and elastic bands in our DFT code, with starts and steps from PET-MAD, 4 runs (95 atoms): 929 to 1,678 s each on 8 vCPUs (AMD EPYC, Intel Xeon).", "a search for paths with PET-MAD, and its r²SCAN+rVV10 saddles in our DFT code, 2 runs (95 atoms): 886 to 1,184 s each on 16 vCPUs (AMD EPYC).", "r²SCAN+rVV10 single points in our DFT code, with a search for lower electronic states and Bader charges (95 atoms): 2,046 s on 8 vCPUs (AMD EPYC).", "the phases, bands and saddle relaxed again in r²SCAN, in our DFT code, with steps from PET-MAD (95 atoms): 1,810 s on 8 vCPUs (AMD EPYC).", "tighter r²SCAN relaxations of the phases in our DFT code (95 atoms): 258 s on 8 vCPUs (AMD EPYC).", "r²SCAN single points in our DFT code, with a search for lower electronic states (95 atoms): 678 s on 8 vCPUs (AMD EPYC).", "the phases, bands and saddle relaxed again in PBEsol, in our DFT code, with steps from PET-MAD (95 atoms): 2,140 s on 8 vCPUs (AMD EPYC).", "tighter PBEsol relaxations of the phases in our DFT code (95 atoms): 201 s on 8 vCPUs (AMD EPYC).", "PBEsol single points in our DFT code, with a search for lower electronic states (95 atoms): 286 s on 8 vCPUs (AMD EPYC).", "the phases, bands and saddle relaxed again in LDA, in our DFT code, with steps from PET-MAD (95 atoms): 2,257 s on 8 vCPUs (AMD EPYC).", "tighter LDA relaxations of the phases in our DFT code (95 atoms): 115 s on 8 vCPUs (AMD EPYC).", "LDA single points in our DFT code, with a search for lower electronic states (95 atoms): 243 s on 8 vCPUs (AMD EPYC).", "HSE06 single points in our DFT code, with a search for lower electronic states, 2 runs (95 atoms): 73 to 77 s each on one H100.", "r²SCAN+rVV10 single points in our DFT code, with a search for lower electronic states and Berry phases (95 atoms): 2,322 s on 16 vCPUs (AMD EPYC 9755).", "r²SCAN single points in our DFT code, with a search for lower electronic states and Berry phases (95 atoms): 1,478 s on 8 vCPUs (AMD EPYC).", "PBEsol single points in our DFT code, with a search for lower electronic states and Berry phases (95 atoms): 694 s on 8 vCPUs (AMD EPYC).", "LDA single points in our DFT code, with a search for lower electronic states and Berry phases (95 atoms): 673 s on 8 vCPUs (AMD EPYC).", "r²SCAN+rVV10 single points in our DFT code, with a search for lower electronic states (95 atoms): 199 s on 16 vCPUs (AMD EPYC 9755)."]}